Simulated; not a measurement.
{"formula": "Co2CrTi3(PO4)6", "space_group": "R3", "property": "Bader charges", "method": {"name": "r²SCAN+U (U = 2.3 eV on Co, 1 eV on Cr and 1.4 eV on Ti), with Bader's analysis of the density", "program": "our DFT code", "known_error": "In our tests on over 100 crystals, our DFT code's and VASP's mean charges of an element differed by 0.01 e in the median, and by about 0.3 e at most, in perchlorates, where our DFT code's match a calculation with all the electrons."}, "notes": ["Sites are numbered by element in the order of the structure's list, and are given only where an element's atoms differ by 0.05 e or more.", "A Bader charge is not an oxidation state: in a salt it's usually smaller, and in an alloy it also counts how the atoms share the space.", "Our own script averages the atoms' charges, and gives any maximum of the density on a bond between two like atoms of a non-metal or metalloid to those atoms.", "The remaining notes are on the crystal's structure and ground state.", "In our tests on oxides, the gap in r²SCAN with a U missed measured ones by 0.5 eV on average, and was about as often too wide as too narrow.", "r²SCAN+U can choose the wrong magnetic order, or give one to a crystal that really has none."], "caution": "The crystal's structure or ground state is in some doubt; see the notes after the results.", "structure": {"cell": {"a": 8.566, "c": 20.526}, "sites": [["Co", "3a", 0, 0, -0.0006], ["Co", "3a", 0, 0, 0.4983], ["Cr", "3a", 0, 0, 0.6389], ["Ti", "3a", 0, 0, 0.1448], ["Ti", "3a", 0, 0, 0.3572], ["Ti", "3a", 0, 0, 0.8538], ["P", "9b", 0.0038, 0.2938, 0.7473], ["P", "9b", 0.0009, 0.703, 0.2504], ["O", "9b", 0.017, 0.1956, 0.8082], ["O", "9b", 0.004, 0.1975, 0.6862], ["O", "9b", 0.0032, 0.7994, 0.312], ["O", "9b", 0.0231, 0.1912, 0.4247], ["O", "9b", 0.0117, 0.8334, 0.9215], ["O", "9b", 0.1477, 0.6754, 0.8569], ["O", "9b", 0.1698, 0.4869, 0.7431], ["O", "9b", 0.1694, 0.6854, 0.24]], "relaxed_in": "r²SCAN+U (U = 2.3 eV on Co, 1 eV on Cr and 1.4 eV on Ti)", "starting_structure": "a calculated one from the Materials Project"}, "values": {"mean_charges_e": {"Co": 1.52, "Cr": 2.02, "Ti": 2.38, "P": 3.91, "O": -1.48}, "charges_of_unlike_sites_e": {"Ti1": 2.47, "Ti2": 2.19, "Ti3": 2.48, "O1": -1.44, "O2": -1.5, "O3": -1.51, "O4": -1.52, "O5": -1.49, "O6": -1.44, "O7": -1.49, "O8": -1.49}, "mean_basin_volumes_Å3": {"Co": 10.8, "Cr": 7.6, "Ti": 7.2, "P": 2.8, "O": 15.1}}, "ground_state": {"method": "r²SCAN+U", "program": "our DFT code", "energy_above_hull_meV_per_atom": 11, "magnetic_order": "ferromagnetic", "kind_of_order_is_decided_in_this_method": false}, "notes_on_the_results": {"notes": ["The remaining notes are on the crystal's structure and ground state.", "The lowest calculated mixture of competing phases rests on the fitted energy of Co, with which that metal's compounds are usually off by 0.1 eV for each of its atoms, and seldom by over 0.3. Alloys and other metal-rich compounds of Co are left out in r²SCAN+U, and one of them might lower the mixture.", "The magnetic order is undecided, since the lowest states are too close to rank with confidence."]}, "run_times": {"this_property": ["Our DFT code, r²SCAN+U single point with Bader charges (36 atoms, 90 k-points, spin-polarised): 3.8 min on 16 vCPUs (AMD EPYC)."]}}